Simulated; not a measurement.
{"material": "Cr on 3C-SiC(110)", "family": "contacts to silicon carbide", "design": {"semiconductor": "3C-SiC", "face": "(110)", "contact": "Cr"}, "name": "Cr on 3C-SiC(110)", "semiconductor": "3C-SiC", "semiconductor_face": "(110)", "contact": "Cr", "contact_structure": "bcc", "contact_space_group": "Im-3m", "spin": "none, so any magnetic order is left out", "terminating_element": null, "segregated_element": null, "method": "Periodic cells of alternating semiconductor and contact, each with two interfaces and its own orientation of the contact, which takes the strain. The learned potential PET-MAD chose each cell's endings and arrangement. Our DFT code then relaxed all but the semiconductor's middle in r²SCAN (PAW, 480 eV). A barrier joins r²SCAN's Fermi level to the bulk's HSE06 band edges through the electrostatic potential in that middle, with spin–orbit coupling in the valence edge. It and the interface energy are means of the cell's two interfaces. The interface energy is against the bulk semiconductor and the strained contact, whose strain energy is the learned potential's, at the chemical potentials given, which are in the middle of any range that is left free, and against the pure element for any added atoms. That with no reservoir has each cell at the potentials that favour it least, of those that the two crystals allow. A relaxation has settled once its forces are under 0.12 eV/Å and the next step promises under 0.03 eV, or once they are under 0.35 eV/Å and two steps have gained under 0.03 eV.", "check_against_measurements": {"summary": "This method failed its comparison with measurements on such contacts. Against 8 published barriers of cleanly laid or reacted contacts on bare 6H-SiC, it was 0.39 eV off (root mean square), and 0.18 eV too high on average. Seven more, on oxygen-covered 3C-SiC, were 0.71 eV too low. Over all 15, the difference between two contacts was 0.51 eV off, which is worse than the 0.41 eV of predicting none, and had the right sign in only 12 of 23 pairs that differ by 0.2 eV or more. Most compounds, and interface energies, are unchecked. The calculated gaps are 0.11 to 0.14 eV under the measured ones in Hara's thesis (Kyoto University). So these values are this method's, and aren't known to be a real contact's.", "properties": {}}, "notes": ["every interface is clean and at 0 K; the search lets the outer 3 to 4 Å of each crystal mix, which for a reactive metal can take up most or all of the contact, as that may be only 11 Å thick", "the search is short and can miss the lowest arrangement, and the barriers have no image lowering or band bending", "the k-mesh is shifted to leave out the zone's centre, so states at a band's very edge aren't sampled; a negative barrier means that the Fermi level lies in the band, and its size is rough", "VASP supplied the band edges' small steps from the k-mesh to the true extrema, and the spin–orbit shift"], "electron_barrier_eV": 0.45, "hole_barrier_eV": 1.77, "hse06_band_gap_eV": 2.22, "interface_energy_J_per_m2": 2.88, "interface_energy_with_no_reservoir_J_per_m2": 2.93, "values_are": "means over the cells", "cells_without_a_result": 0, "barrier_standard_error_eV": 0.19, "barrier_standard_error_is": "from the 0.27 eV by which such a contact's cells usually scatter", "chemical_potentials_against_the_elements_eV": {"Si": -0.36, "C": -0.36, "Cr": 0.0}, "cells": [{"contact_face": "(110)", "contact_strains_percent": [2.6, 2.6], "area_angstrom2": 53.6, "formula": "C50Cr63Si48", "electron_barrier_eV": 0.42, "hole_barrier_eV": 1.8, "interface_energy_J_per_m2": 2.85, "k_mesh": [4, 4, 1], "largest_force_eV_per_angstrom": 0.076, "relaxation_settled": true, "thickest_mixed_layer_angstrom": 0.0, "contact_atoms": 63, "contact_atoms_over_3.6_angstrom_from_the_semiconductors": 35, "structure_from_the_learned_potential": {"lattice_angstrom": [[6.157, 4.354, 0.0], [-6.157, 4.354, 0.0], [-0.521, -0.745, 32.612]], "species": ["Cr", "Cr", "Cr", "Cr", "Cr", "Cr", "Cr", "Cr", "Cr", "Cr", "Cr", "Cr", "Cr", "Cr", "Cr", "Cr", "Cr", "Cr", "C", "C", "Si", "C", "C", "C", "Si", "Si", "Si", "Si", "C", "Si", "Si", "C", "Si", "C", "C", "Si", "C", "Si", "C", "Si", "C", "Si", "C", "Si", "C", "Si", "C", "Si", "C", "Si", "C", "Si", "C", "Si", "C", "Si", "C", "Si", "C", "Si", "C", "Si", "C", "Si", "C", "Si", "C", "Si", "C", "Si", "C", "Si", "C", "Si", "C", "Si", "C", "Si", "C", "Si", "C", "Si", "C", "Si", "C", "Si", "C", "Si", "C", "Si", "C", "Si", "C", "Si", "C", "Si", "C", "Si", "C", "C", "C", "Si", "C", "Si", "Si", "C", "Si", "Si", "Si", "Si", "C", "C", "C", "Si", "C", "C", "Cr", "Cr", "Cr", "Cr", "Cr", "Cr", "Cr", "Cr", "Cr", "Cr", "Cr", "Cr", "Cr", "Cr", "Cr", "Cr", "Cr", "Cr", "Cr", "Cr", "Cr", "Cr", "Cr", "Cr", "Cr", "Cr", "Cr", "Cr", "Cr", "Cr", "Cr", "Cr", "Cr", "Cr", "Cr", "Cr", "Cr", "Cr", "Cr", "Cr", "Cr", "Cr", "Cr", "Cr", "Cr"], "cartesian_positions_angstrom": [[-3.19, 4.967, -12.398], [-0.46, 5.991, -12.384], [3.693, 3.107, -12.358], [-1.088, 3.492, -12.358], [1.643, 4.499, -12.325], [2.261, 6.948, -12.31], [0.999, 2.102, -12.294], [0.244, 8.449, -12.271], [4.372, 5.526, -12.216], [-1.805, 5.399, -10.62], [-2.617, 3.027, -10.488], [0.77, 6.433, -10.464], [5.131, 3.705, -10.434], [2.612, 2.515, -10.393], [0.149, 4.152, -10.305], [-0.006, 1.874, -10.277], [2.658, 4.844, -10.258], [-4.445, 4.447, -10.131], [4.403, 5.56, -10.058], [0.079, 7.61, -8.61], [-1.569, 6.532, -8.54], [3.017, 3.316, -8.495], [-0.022, 3.217, -8.453], [-3.107, 3.322, -8.423], [-1.584, 2.231, -8.369], [1.642, 6.489, -8.362], [1.506, 2.175, -8.333], [0.019, 8.68, -7.004], [-1.529, 5.473, -6.952], [-0.011, 4.355, -6.961], [3.059, 4.335, -6.952], [4.608, 5.4, -6.935], [-3.064, 4.386, -6.931], [-4.617, 5.418, -6.864], [1.53, 5.412, -6.867], [1.541, 6.538, -5.369], [-0.011, 3.269, -5.399], [-1.535, 6.541, -5.392], [-3.068, 3.268, -5.395], [-1.537, 2.166, -5.385], [3.077, 3.261, -5.396], [1.531, 2.184, -5.363], [0.001, 7.623, -5.416], [-3.079, 4.354, -3.848], [1.539, 5.442, -3.848], [0.0, 0.0, -3.848], [-1.539, 5.442, -3.848], [0.0, 4.354, -3.848], [-1.539, 1.088, -3.848], [3.079, 4.354, -3.848], [1.539, 1.088, -3.848], [-1.539, 6.531, -2.309], [-3.079, 3.265, -2.309], [1.539, 2.177, -2.309], [0.0, 7.619, -2.309], [1.539, 6.531, -2.309], [0.0, 3.265, -2.309], [-1.539, 2.177, -2.309], [3.079, 3.265, -2.309], [-6.157, 4.354, -0.77], [-1.539, 5.442, -0.77], [3.079, 4.354, -0.77], [1.539, 1.088, -0.77], [-3.079, 4.354, -0.77], [1.539, 5.442, -0.77], [0.0, 4.354, -0.77], [-1.539, 1.088, -0.77], [1.539, 2.177, 0.77], [0.0, 7.619, 0.77], [-1.539, 2.177, 0.77], [3.079, 3.265, 0.77], [-1.539, 6.531, 0.77], [-3.079, 3.265, 0.77], [1.539, 6.531, 0.77], [0.0, 3.265, 0.77], [3.079, 4.354, 2.309], [1.539, 1.088, 2.309], [0.0, 4.354, 2.309], [-1.539, 1.088, 2.309], [-6.157, 4.354, 2.309], [-1.539, 5.442, 2.309], [-3.079, 4.354, 2.309], [1.539, 5.442, 2.309], [-1.539, 2.177, 3.848], [3.079, 3.265, 3.848], [1.539, 6.531, 3.848], [0.0, 3.265, 3.848], [1.539, 2.177, 3.848], [0.0, 7.619, 3.848], [-1.539, 6.531, 3.848], [-3.079, 3.265, 3.848], [0.004, 4.362, 5.393], [-1.529, 1.09, 5.394], [-3.087, 4.36, 5.363], [1.54, 5.445, 5.415], [3.08, 4.359, 5.37], [-4.629, 5.445, 5.398], [0.002, -0.013, 5.386], [-1.54, 5.436, 5.395], [-3.078, 3.239, 6.862], [3.07, 3.233, 6.867], [-1.525, 2.207, 6.93], [-0.01, 7.574, 6.935], [-1.558, 6.51, 6.952], [1.529, 2.176, 6.961], [0.01, 3.294, 6.951], [1.558, 6.5, 7.004], [-3.11, 4.348, 8.332], [3.181, 4.311, 8.36], [-0.045, 0.053, 8.368], [-1.569, 1.144, 8.423], [-4.639, 5.39, 8.454], [-1.601, 5.49, 8.496], [-0.03, 4.352, 8.539], [1.618, 5.428, 8.611], [-0.214, 7.729, 10.058], [-2.904, 2.259, 10.132], [-1.958, 7.009, 10.256], [-4.625, 4.041, 10.275], [1.686, 1.966, 10.307], [-2.005, 4.683, 10.393], [0.514, 5.872, 10.437], [2.307, 4.244, 10.462], [-1.081, 0.837, 10.489], [-0.266, 3.217, 10.615], [-0.248, 7.691, 12.22], [1.78, 6.258, 12.274], [-3.623, 4.268, 12.295], [3.8, 4.756, 12.312], [3.18, 2.31, 12.327], [0.447, 1.306, 12.357], [-0.925, 5.27, 12.36], [1.077, 3.801, 12.385], [-1.652, 2.778, 12.4], [-0.262, 3.292, 14.334], [0.429, 5.755, 14.316], [1.802, 1.839, 14.321], [2.468, 4.28, 14.329], [-2.984, 2.336, 14.318], [-2.294, 4.761, 14.34], [-1.624, 7.189, 14.308], [-0.933, 0.857, 14.323], [-5.035, 3.778, 14.32], [1.111, 3.789, 16.303], [1.791, 6.206, 16.314], [3.161, 2.342, 16.313], [3.848, 4.751, 16.306], [-1.624, 2.807, 16.31], [-0.944, 5.244, 16.308], [-0.257, 7.658, 16.303], [0.429, 1.359, 16.309], [-3.678, 4.261, 16.304], [2.476, 4.284, 18.307], [-2.988, 2.304, 18.29], [-1.626, 7.205, 18.301], [-0.932, 0.87, 18.295], [-0.254, 3.287, 18.291], [0.412, 5.729, 18.286], [-5.039, 3.786, 18.298], [1.809, 1.855, 18.276], [-2.316, 4.741, 18.282]]}, "structure_relaxed_in_r2scan": {"lattice_angstrom": [[6.157, 4.354, 0.0], [-6.157, 4.354, 0.0], [-0.524, -0.731, 32.474]], "species": ["Cr", "Cr", "Cr", "Cr", "Cr", "Cr", "Cr", "Cr", "Cr", "Cr", "Cr", "Cr", "Cr", "Cr", "Cr", "Cr", "Cr", "Cr", "C", "C", "Si", "C", "C", "C", "Si", "Si", "Si", "Si", "C", "Si", "Si", "C", "Si", "C", "C", "Si", "C", "Si", "C", "Si", "C", "Si", "C", "Si", "C", "Si", "C", "Si", "C", "Si", "C", "Si", "C", "Si", "C", "Si", "C", "Si", "C", "Si", "C", "Si", "C", "Si", "C", "Si", "C", "Si", "C", "Si", "C", "Si", "C", "Si", "C", "Si", "C", "Si", "C", "Si", "C", "Si", "C", "Si", "C", "Si", "C", "Si", "C", "Si", "C", "Si", "C", "Si", "C", "Si", "C", "Si", "C", "C", "C", "Si", "C", "Si", "Si", "C", "Si", "Si", "Si", "Si", "C", "C", "C", "Si", "C", "C", "Cr", "Cr", "Cr", "Cr", "Cr", "Cr", "Cr", "Cr", "Cr", "Cr", "Cr", "Cr", "Cr", "Cr", "Cr", "Cr", "Cr", "Cr", "Cr", "Cr", "Cr", "Cr", "Cr", "Cr", "Cr", "Cr", "Cr", "Cr", "Cr", "Cr", "Cr", "Cr", "Cr", "Cr", "Cr", "Cr", "Cr", "Cr", "Cr", "Cr", "Cr", "Cr", "Cr", "Cr", "Cr"], "cartesian_positions_angstrom": [[-3.157, 4.983, -12.379], [-0.438, 5.978, -12.374], [3.711, 3.089, -12.349], [-1.045, 3.515, -12.343], [1.668, 4.513, -12.327], [2.278, 6.93, -12.309], [1.019, 2.11, -12.28], [0.268, 8.439, -12.272], [4.4, 5.53, -12.22], [-1.81, 5.385, -10.579], [-2.607, 3.055, -10.494], [0.774, 6.423, -10.471], [5.17, 3.715, -10.444], [2.618, 2.526, -10.351], [0.175, 4.135, -10.326], [0.005, 1.87, -10.239], [2.68, 4.83, -10.228], [-4.397, 4.422, -10.11], [4.407, 5.56, -10.073], [0.088, 7.632, -8.632], [-1.588, 6.57, -8.53], [2.994, 3.349, -8.489], [-0.039, 3.203, -8.465], [-3.123, 3.324, -8.428], [-1.613, 2.222, -8.374], [1.64, 6.472, -8.369], [1.51, 2.189, -8.316], [0.022, 8.683, -7.003], [-1.529, 5.481, -6.958], [-0.016, 4.351, -6.967], [3.05, 4.342, -6.935], [4.607, 5.401, -6.937], [-3.059, 4.386, -6.93], [-4.613, 5.417, -6.861], [1.521, 5.414, -6.862], [1.536, 6.538, -5.372], [-0.012, 3.267, -5.402], [-1.534, 6.541, -5.395], [-3.068, 3.266, -5.395], [-1.537, 2.166, -5.388], [3.077, 3.26, -5.388], [1.533, 2.184, -5.363], [-0.0, 7.626, -5.414], [-3.079, 4.354, -3.848], [1.539, 5.442, -3.848], [0.0, 0.0, -3.848], [-1.539, 5.442, -3.848], [0.0, 4.354, -3.848], [-1.539, 1.088, -3.848], [3.079, 4.354, -3.848], [1.539, 1.088, -3.848], [-1.539, 6.531, -2.309], [-3.079, 3.265, -2.309], [1.539, 2.177, -2.309], [0.0, 7.619, -2.309], [1.539, 6.531, -2.309], [0.0, 3.265, -2.309], [-1.539, 2.177, -2.309], [3.079, 3.265, -2.309], [-6.157, 4.354, -0.77], [-1.539, 5.442, -0.77], [3.079, 4.354, -0.77], [1.539, 1.088, -0.77], [-3.079, 4.354, -0.77], [1.539, 5.442, -0.77], [0.0, 4.354, -0.77], [-1.539, 1.088, -0.77], [1.539, 2.177, 0.77], [0.0, 7.619, 0.77], [-1.539, 2.177, 0.77], [3.079, 3.265, 0.77], [-1.539, 6.531, 0.77], [-3.079, 3.265, 0.77], [1.539, 6.531, 0.77], [0.0, 3.265, 0.77], [3.079, 4.354, 2.309], [1.539, 1.088, 2.309], [0.0, 4.354, 2.309], [-1.539, 1.088, 2.309], [-6.157, 4.354, 2.309], [-1.539, 5.442, 2.309], [-3.079, 4.354, 2.309], [1.539, 5.442, 2.309], [-1.539, 2.177, 3.848], [3.079, 3.265, 3.848], [1.539, 6.531, 3.848], [0.0, 3.265, 3.848], [1.539, 2.177, 3.848], [0.0, 7.619, 3.848], [-1.539, 6.531, 3.848], [-3.079, 3.265, 3.848], [0.004, 4.363, 5.396], [-1.53, 1.089, 5.397], [-3.087, 4.36, 5.365], [1.537, 5.449, 5.415], [3.073, 4.361, 5.374], [-4.631, 5.443, 5.403], [-0.0, -0.011, 5.39], [-1.543, 5.436, 5.389], [-3.077, 3.24, 6.864], [3.057, 3.236, 6.865], [-1.523, 2.208, 6.934], [-0.015, 7.576, 6.94], [-1.571, 6.516, 6.938], [1.519, 2.172, 6.969], [0.006, 3.303, 6.96], [1.557, 6.504, 7.006], [-3.113, 4.364, 8.321], [3.174, 4.292, 8.373], [-0.079, 0.043, 8.378], [-1.589, 1.145, 8.433], [-4.663, 5.377, 8.468], [-1.63, 5.523, 8.494], [-0.053, 4.392, 8.534], [1.622, 5.452, 8.635], [-0.219, 7.732, 10.079], [-2.863, 2.238, 10.119], [-1.946, 7.005, 10.237], [-4.621, 4.043, 10.245], [1.698, 1.956, 10.331], [-2.009, 4.7, 10.36], [0.547, 5.886, 10.453], [2.309, 4.243, 10.478], [-1.076, 0.874, 10.501], [-0.277, 3.208, 10.584], [-0.231, 7.702, 12.23], [1.802, 6.26, 12.281], [-3.606, 4.283, 12.284], [3.809, 4.75, 12.316], [3.2, 2.33, 12.338], [0.485, 1.336, 12.353], [-0.915, 5.263, 12.352], [1.094, 3.799, 12.386], [-1.624, 2.803, 12.39], [-0.247, 3.292, 14.303], [0.445, 5.755, 14.289], [1.821, 1.84, 14.289], [2.487, 4.287, 14.298], [-2.974, 2.339, 14.289], [-2.275, 4.767, 14.318], [-1.602, 7.188, 14.273], [-0.911, 0.868, 14.284], [-5.02, 3.781, 14.288], [1.133, 3.796, 16.239], [1.81, 6.206, 16.247], [3.179, 2.345, 16.253], [3.872, 4.76, 16.245], [-1.613, 2.804, 16.245], [-0.924, 5.248, 16.232], [-0.239, 7.664, 16.233], [0.443, 1.363, 16.239], [-3.661, 4.262, 16.24], [2.496, 4.283, 18.209], [-2.964, 2.317, 18.2], [-1.609, 7.204, 18.192], [-0.916, 0.879, 18.198], [-0.234, 3.293, 18.191], [0.438, 5.74, 18.187], [-5.028, 3.789, 18.192], [1.83, 1.865, 18.168], [-2.298, 4.742, 18.175]]}}, {"contact_face": "(110)", "contact_strains_percent": [2.6, 2.6], "area_angstrom2": 53.6, "formula": "C56Cr63Si56", "electron_barrier_eV": 0.49, "hole_barrier_eV": 1.74, "interface_energy_J_per_m2": 2.91, "k_mesh": [4, 4, 1], "largest_force_eV_per_angstrom": 0.115, "relaxation_settled": true, "thickest_mixed_layer_angstrom": 0.0, "contact_atoms": 63, "contact_atoms_over_3.6_angstrom_from_the_semiconductors": 45, "structure_from_the_learned_potential": {"lattice_angstrom": [[6.157, 4.354, 0.0], [-6.157, 4.354, 0.0], [3.586, -0.726, 35.647]], "species": ["Cr", "Cr", "Cr", "Cr", "Cr", "Cr", "Cr", "Cr", "Cr", "Cr", "Cr", "Cr", "Cr", "Cr", "Cr", "Cr", "Cr", "Cr", "C", "C", "C", "Si", "Si", "Si", "Si", "C", "Si", "Si", "Si", "C", "C", "C", "C", "Si", "C", "C", "C", "Si", "Si", "C", "Si", "Si", "Si", "C", "Si", "C", "Si", "C", "Si", "C", "Si", "C", "Si", "C", "Si", "C", "Si", "C", "Si", "C", "Si", "C", "Si", "C", "Si", "C", "Si", "C", "Si", "C", "Si", "C", "Si", "C", "Si", "C", "Si", "C", "Si", "C", "Si", "C", "Si", "C", "Si", "C", "Si", "C", "Si", "C", "Si", "C", "Si", "C", "Si", "C", "Si", "C", "Si", "C", "Si", "C", "Si", "C", "Si", "C", "Si", "Si", "C", "Si", "Si", "C", "C", "C", "Si", "C", "C", "C", "C", "Si", "Si", "Si", "C", "Si", "Si", "Si", "Si", "C", "C", "C", "Cr", "Cr", "Cr", "Cr", "Cr", "Cr", "Cr", "Cr", "Cr", "Cr", "Cr", "Cr", "Cr", "Cr", "Cr", "Cr", "Cr", "Cr", "Cr", "Cr", "Cr", "Cr", "Cr", "Cr", "Cr", "Cr", "Cr", "Cr", "Cr", "Cr", "Cr", "Cr", "Cr", "Cr", "Cr", "Cr", "Cr", "Cr", "Cr", "Cr", "Cr", "Cr", "Cr", "Cr", "Cr"], "cartesian_positions_angstrom": [[-5.685, 4.192, -13.868], [2.629, 4.193, -13.867], [-1.529, 1.295, -13.853], [-3.586, 5.644, -13.854], [0.53, 5.642, -13.847], [-1.526, 4.185, -13.851], [0.526, 2.73, -13.832], [-3.582, 2.729, -13.83], [-1.527, 7.088, -13.822], [-3.717, 4.215, -12.005], [0.666, 4.213, -12.0], [0.45, 1.356, -11.918], [2.652, 5.712, -11.911], [4.629, 4.145, -11.891], [2.572, 2.671, -11.863], [0.528, 7.021, -11.86], [-1.528, 2.749, -11.849], [-1.535, 5.6, -11.819], [-1.545, 1.164, -10.233], [1.467, 5.444, -10.143], [-4.545, 5.44, -10.14], [3.008, 4.264, -10.026], [0.071, 8.62, -10.024], [-0.128, 4.367, -9.88], [-2.95, 4.37, -9.875], [-1.538, 5.515, -9.817], [-1.541, 2.121, -8.55], [1.562, 2.159, -8.538], [1.516, 6.512, -8.539], [-0.003, 3.202, -8.448], [-3.077, 3.202, -8.447], [3.063, 3.293, -8.435], [0.017, 7.648, -8.434], [-1.538, 6.595, -8.399], [1.519, 5.445, -6.96], [1.559, 1.092, -6.96], [-1.539, 1.078, -6.96], [-0.007, 4.336, -6.917], [-3.072, 4.336, -6.916], [-1.539, 5.442, -6.901], [3.062, 4.374, -6.913], [0.017, 0.021, -6.912], [1.531, 6.529, -5.397], [0.0, 3.257, -5.386], [-1.539, 6.534, -5.375], [-3.082, 3.257, -5.386], [-1.54, 2.172, -5.399], [3.077, 3.271, -5.388], [1.546, 2.176, -5.397], [0.001, 7.625, -5.388], [-3.079, 4.354, -3.848], [1.539, 5.442, -3.848], [0.0, 0.0, -3.848], [-1.539, 5.442, -3.848], [0.0, 4.354, -3.848], [-1.539, 1.088, -3.848], [3.079, 4.354, -3.848], [1.539, 1.088, -3.848], [-1.539, 6.531, -2.309], [-3.079, 3.265, -2.309], [1.539, 2.177, -2.309], [0.0, 7.619, -2.309], [1.539, 6.531, -2.309], [0.0, 3.265, -2.309], [-1.539, 2.177, -2.309], [3.079, 3.265, -2.309], [-6.157, 4.354, -0.77], [-1.539, 5.442, -0.77], [3.079, 4.354, -0.77], [1.539, 1.088, -0.77], [-3.079, 4.354, -0.77], [1.539, 5.442, -0.77], [0.0, 4.354, -0.77], [-1.539, 1.088, -0.77], [1.539, 2.177, 0.77], [0.0, 7.619, 0.77], [-1.539, 2.177, 0.77], [3.079, 3.265, 0.77], [-1.539, 6.531, 0.77], [-3.079, 3.265, 0.77], [1.539, 6.531, 0.77], [0.0, 3.265, 0.77], [3.079, 4.354, 2.309], [1.539, 1.088, 2.309], [0.0, 4.354, 2.309], [-1.539, 1.088, 2.309], [-6.157, 4.354, 2.309], [-1.539, 5.442, 2.309], [-3.079, 4.354, 2.309], [1.539, 5.442, 2.309], [-1.539, 2.177, 3.848], [3.079, 3.265, 3.848], [1.539, 6.531, 3.848], [0.0, 3.265, 3.848], [1.539, 2.177, 3.848], [0.0, 7.619, 3.848], [-1.539, 6.531, 3.848], [-3.079, 3.265, 3.848], [-0.0, 4.356, 5.375], [-1.543, 1.078, 5.385], [-3.071, 4.351, 5.398], [1.54, 5.448, 5.388], [3.07, 4.351, 5.398], [-4.616, 5.432, 5.385], [-0.001, -0.005, 5.399], [-1.541, 5.448, 5.388], [1.555, 6.55, 6.914], [-1.556, 6.549, 6.914], [-0.0, 3.264, 6.9], [-1.532, 2.157, 6.916], [1.531, 2.156, 6.917], [-0.0, 7.607, 6.959], [3.058, 3.264, 6.959], [-3.059, 3.266, 6.959], [0.0, 4.416, 8.399], [1.556, 5.467, 8.433], [-1.555, 5.468, 8.435], [4.62, 5.375, 8.446], [-4.619, 5.374, 8.448], [3.056, 4.332, 8.538], [-3.054, 4.331, 8.538], [0.0, 8.647, 8.551], [0.002, 3.332, 9.815], [-1.411, 2.189, 9.873], [1.412, 2.189, 9.877], [1.61, 6.439, 10.024], [-1.61, 6.438, 10.027], [-3.007, 3.259, 10.141], [3.007, 3.266, 10.144], [-0.003, 7.692, 10.235], [0.003, 3.432, 11.815], [0.011, 0.574, 11.849], [2.064, 4.841, 11.862], [-2.045, 4.848, 11.866], [0.011, 6.325, 11.891], [4.191, 3.536, 11.912], [-4.171, 3.535, 11.917], [2.208, 2.037, 11.997], [-2.18, 2.042, 12.002], [0.01, 4.911, 13.831], [4.111, 4.906, 13.833], [-4.093, 4.905, 13.836], [0.01, 2.007, 13.848], [2.066, 3.464, 13.847], [-2.049, 3.464, 13.853], [0.008, 7.823, 13.855], [-1.993, 6.369, 13.868], [2.01, 6.368, 13.868], [-2.052, 2.016, 15.838], [0.007, 0.564, 15.837], [-4.102, 3.464, 15.833], [2.059, 4.916, 15.838], [4.116, 3.464, 15.834], [0.008, 6.363, 15.853], [0.009, 3.46, 15.824], [2.068, 2.016, 15.837], [-2.042, 4.916, 15.837], [4.112, 4.915, 17.827], [0.007, 7.816, 17.82], [2.059, 6.366, 17.83], [2.06, 3.462, 17.822], [-2.045, 6.366, 17.829], [0.007, 4.914, 17.827], [0.007, 2.012, 17.825], [-4.098, 4.914, 17.824], [-2.046, 3.462, 17.818], [4.12, 3.468, 19.81], [0.009, 6.367, 19.815], [2.06, 4.911, 19.824], [2.058, 2.016, 19.814], [-2.052, 4.916, 19.813], [-0.001, 3.468, 19.81], [0.011, 0.562, 19.814], [-4.098, 3.462, 19.795], [-2.048, 2.014, 19.814]]}, "structure_relaxed_in_r2scan": {"lattice_angstrom": [[6.157, 4.354, 0.0], [-6.157, 4.354, 0.0], [3.594, -0.744, 35.518]], "species": ["Cr", "Cr", "Cr", "Cr", "Cr", "Cr", "Cr", "Cr", "Cr", "Cr", "Cr", "Cr", "Cr", "Cr", "Cr", "Cr", "Cr", "Cr", "C", "C", "C", "Si", "Si", "Si", "Si", "C", "Si", "Si", "Si", "C", "C", "C", "C", "Si", "C", "C", "C", "Si", "Si", "C", "Si", "Si", "Si", "C", "Si", "C", "Si", "C", "Si", "C", "Si", "C", "Si", "C", "Si", "C", "Si", "C", "Si", "C", "Si", "C", "Si", "C", "Si", "C", "Si", "C", "Si", "C", "Si", "C", "Si", "C", "Si", "C", "Si", "C", "Si", "C", "Si", "C", "Si", "C", "Si", "C", "Si", "C", "Si", "C", "Si", "C", "Si", "C", "Si", "C", "Si", "C", "Si", "C", "Si", "C", "Si", "C", "Si", "C", "Si", "Si", "C", "Si", "Si", "C", "C", "C", "Si", "C", "C", "C", "C", "Si", "Si", "Si", "C", "Si", "Si", "Si", "Si", "C", "C", "C", "Cr", "Cr", "Cr", "Cr", "Cr", "Cr", "Cr", "Cr", "Cr", "Cr", "Cr", "Cr", "Cr", "Cr", "Cr", "Cr", "Cr", "Cr", "Cr", "Cr", "Cr", "Cr", "Cr", "Cr", "Cr", "Cr", "Cr", "Cr", "Cr", "Cr", "Cr", "Cr", "Cr", "Cr", "Cr", "Cr", "Cr", "Cr", "Cr", "Cr", "Cr", "Cr", "Cr", "Cr", "Cr"], "cartesian_positions_angstrom": [[-5.686, 4.241, -13.851], [2.616, 4.241, -13.851], [-1.535, 1.311, -13.852], [-3.596, 5.667, -13.827], [0.527, 5.667, -13.833], [-1.535, 4.22, -13.832], [0.53, 2.757, -13.824], [-3.599, 2.758, -13.821], [-1.534, 7.11, -13.804], [-3.705, 4.263, -12.021], [0.635, 4.266, -12.018], [0.448, 1.396, -11.922], [2.639, 5.75, -11.924], [4.62, 4.229, -11.876], [2.559, 2.644, -11.846], [0.527, 7.0, -11.843], [-1.534, 2.749, -11.836], [-1.53, 5.671, -11.822], [-1.533, 1.165, -10.211], [1.448, 5.448, -10.162], [-4.521, 5.446, -10.16], [3.005, 4.271, -10.025], [0.082, 8.623, -10.024], [-0.144, 4.334, -9.901], [-2.929, 4.334, -9.901], [-1.537, 5.487, -9.808], [-1.536, 2.119, -8.536], [1.573, 2.149, -8.542], [1.509, 6.503, -8.543], [0.009, 3.194, -8.449], [-3.082, 3.192, -8.45], [3.068, 3.291, -8.436], [0.013, 7.644, -8.434], [-1.538, 6.588, -8.408], [1.521, 5.438, -6.959], [1.56, 1.084, -6.958], [-1.538, 1.076, -6.948], [-0.003, 4.332, -6.924], [-3.073, 4.33, -6.924], [-1.539, 5.437, -6.906], [3.066, 4.37, -6.916], [0.015, 0.015, -6.915], [1.533, 6.528, -5.402], [0.003, 3.257, -5.384], [-1.539, 6.529, -5.38], [-3.079, 3.256, -5.383], [-1.538, 2.172, -5.399], [3.079, 3.268, -5.385], [1.548, 2.174, -5.402], [0.001, 7.622, -5.384], [-3.079, 4.354, -3.848], [1.539, 5.442, -3.848], [0.0, 0.0, -3.848], [-1.539, 5.442, -3.848], [0.0, 4.354, -3.848], [-1.539, 1.088, -3.848], [3.079, 4.354, -3.848], [1.539, 1.088, -3.848], [-1.539, 6.531, -2.309], [-3.079, 3.265, -2.309], [1.539, 2.177, -2.309], [0.0, 7.619, -2.309], [1.539, 6.531, -2.309], [0.0, 3.265, -2.309], [-1.539, 2.177, -2.309], [3.079, 3.265, -2.309], [-6.157, 4.354, -0.77], [-1.539, 5.442, -0.77], [3.079, 4.354, -0.77], [1.539, 1.088, -0.77], [-3.079, 4.354, -0.77], [1.539, 5.442, -0.77], [0.0, 4.354, -0.77], [-1.539, 1.088, -0.77], [1.539, 2.177, 0.77], [0.0, 7.619, 0.77], [-1.539, 2.177, 0.77], [3.079, 3.265, 0.77], [-1.539, 6.531, 0.77], [-3.079, 3.265, 0.77], [1.539, 6.531, 0.77], [0.0, 3.265, 0.77], [3.079, 4.354, 2.309], [1.539, 1.088, 2.309], [0.0, 4.354, 2.309], [-1.539, 1.088, 2.309], [-6.157, 4.354, 2.309], [-1.539, 5.442, 2.309], [-3.079, 4.354, 2.309], [1.539, 5.442, 2.309], [-1.539, 2.177, 3.848], [3.079, 3.265, 3.848], [1.539, 6.531, 3.848], [0.0, 3.265, 3.848], [1.539, 2.177, 3.848], [0.0, 7.619, 3.848], [-1.539, 6.531, 3.848], [-3.079, 3.265, 3.848], [-0.0, 4.352, 5.381], [-1.541, 1.08, 5.386], [-3.072, 4.35, 5.404], [1.54, 5.445, 5.387], [3.072, 4.35, 5.403], [-4.616, 5.434, 5.387], [0.0, -0.006, 5.402], [-1.54, 5.445, 5.387], [1.553, 6.544, 6.92], [-1.554, 6.546, 6.92], [-0.0, 3.261, 6.91], [-1.534, 2.153, 6.93], [1.534, 2.154, 6.93], [-0.0, 7.606, 6.954], [3.058, 3.262, 6.963], [-3.059, 3.26, 6.963], [0.0, 4.41, 8.415], [1.551, 5.466, 8.441], [-1.551, 5.466, 8.442], [4.613, 5.369, 8.458], [-4.613, 5.369, 8.458], [3.047, 4.324, 8.55], [-3.047, 4.324, 8.549], [-0.0, 8.647, 8.546], [0.001, 3.312, 9.82], [-1.392, 2.158, 9.911], [1.393, 2.157, 9.913], [1.619, 6.44, 10.036], [-1.617, 6.442, 10.035], [-2.985, 3.265, 10.17], [2.986, 3.268, 10.174], [-0.001, 7.691, 10.224], [0.007, 3.479, 11.841], [0.009, 0.562, 11.849], [2.072, 4.807, 11.851], [-2.058, 4.811, 11.855], [0.005, 6.396, 11.893], [4.184, 3.562, 11.937], [-4.166, 3.56, 11.941], [2.174, 2.072, 12.036], [-2.158, 2.072, 12.039], [0.009, 4.922, 13.816], [4.1, 4.924, 13.837], [-4.085, 4.925, 13.838], [0.007, 2.031, 13.856], [2.069, 3.476, 13.852], [-2.054, 3.477, 13.853], [0.007, 7.827, 13.875], [-1.999, 6.406, 13.874], [2.013, 6.405, 13.871], [-2.048, 2.035, 15.824], [0.007, 0.577, 15.803], [-4.096, 3.468, 15.816], [2.053, 4.929, 15.819], [4.11, 3.469, 15.817], [0.008, 6.382, 15.825], [0.007, 3.479, 15.805], [2.062, 2.034, 15.821], [-2.036, 4.932, 15.819], [4.112, 4.926, 17.78], [0.008, 7.828, 17.77], [2.06, 6.374, 17.776], [2.057, 3.476, 17.768], [-2.048, 6.378, 17.773], [0.011, 4.921, 17.779], [0.011, 2.027, 17.775], [-4.1, 4.926, 17.779], [-2.044, 3.473, 17.768], [4.113, 3.484, 19.72], [0.014, 6.377, 19.724], [2.058, 4.93, 19.748], [2.06, 2.022, 19.741], [-2.042, 4.92, 19.736], [0.005, 3.482, 19.72], [0.005, 0.566, 19.736], [-4.097, 3.476, 19.719], [-2.052, 2.023, 19.724]]}}], "notes_on_the_results": {"notes": ["the search could add or remove atoms at the chemical potentials given, as if from a reservoir, and the interface energy includes what that gained; had the two crystals been their only source, with pure elements left over, the same cells would give 2.93 J/m², or less if those elements reacted in turn"]}, "run_times": ["structure search with the learned potential PET-MAD, 3 runs (138 to 175 atoms): 900 to 1,105 s each on 16 vCPUs (AMD EPYC).", "r²SCAN relaxation in our DFT code, 2 runs (161 to 175 atoms): 141 to 207 s each on 16 vCPUs (AMD EPYC, Intel Xeon).", "r²SCAN single point in our DFT code (161 atoms): 747 s on 16 vCPUs (AMD EPYC).", "r²SCAN single point in our DFT code (175 atoms): 185 s on 16 vCPUs (AMD EPYC)."]}